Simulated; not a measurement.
{"formula": "Ca6GaN5", "space_group": "P6_3/mcm", "property": "Seebeck coefficient against doping and temperature", "of": {"carriers": "electrons"}, "method": {"name": "Boltzmann equation at a constant relaxation time, on HSE06's bands with spin–orbit coupling, as our own script fitted them to its levels and r²SCAN's", "program": "The DFT code and BoltzTraP2 26.3.1"}, "notes": ["BoltzTraP2 interpolated the bands from 51 k-points that symmetry leaves distinct, and misses further points near the edges by about 3 meV.", "Each mass is that of one parabolic band with as many electrons and the same conductivity or Seebeck coefficient.", "The values without an axis are for grains of all orientations side by side.", "While one sign of carrier conducts, the coefficient depends on how the relaxation time changes with energy, and not on its length. The second set of values has scattering in proportion to the density of states, which in doped crystals missed measurements by more, nearly always falling short, and sometimes had the wrong sign.", "The highest power factor is sought among the dopings of 10¹⁷ to 10²¹ per cm³ that give the coefficient the carriers' own sign, and leave the Fermi level within 0.5 eV of the gap.", "Doping only moves the Fermi level in the static crystal's bands, which is crude at 10²¹ per cm³. Phonon drag and polarons are left out, and whether the crystal can be so doped or so heated isn't calculated."], "caution": "Some of these results are doubtful; see the notes after them.", "structure": {"cell": {"a": 6.287, "c": 12.131}, "sites": [["Ca", "12k", 0.4099, 0, 0.1228], ["Ga", "2a", 0, 0, 0.25], ["N", "4d", "1/3", "2/3", 0], ["N", "6g", 0.7036, 0, 0.25]], "relaxed_in": "r²SCAN", "starting_structure": "a calculated one from the Materials Project"}, "values": {"net_doping_per_cm3": [1e+18, 1e+19, 1e+20, 1e+21], "seebeck_coefficient_microvolt_per_K": {"300 K": [-369, -182, -55, null], "600 K": [-461, -267, -106, null], "900 K": [-517, -321, -145, null]}, "seebeck_coefficient_with_scattering_by_density_of_states_microvolt_per_K": {"300 K": [-318, -139, -29, null], "600 K": [-407, -215, -64, null], "900 K": [-460, -265, -95, null]}, "seebeck_coefficient_by_axis_microvolt_per_K": {"a": {"300 K": [-368, -181, -55, null], "600 K": [-459, -266, -103, null], "900 K": [-514, -318, -141, null]}, "c": {"300 K": [-371, -184, -56, null], "600 K": [-463, -269, -112, null], "900 K": [-522, -326, -152, null]}}, "conductivity_over_relaxation_time_1e18_per_ohm_m_s": {"300 K": [0.072, 0.71, 6.2, null], "600 K": [0.068, 0.67, 6.1, null], "900 K": [0.064, 0.63, 5.9, null]}, "conductivity_over_relaxation_time_by_axis_1e18_per_ohm_m_s": {"a": {"300 K": [0.066, 0.65, 5.7, null], "600 K": [0.062, 0.61, 5.5, null], "900 K": [0.058, 0.57, 5.2, null]}, "c": {"300 K": [0.084, 0.83, 7.3, null], "600 K": [0.08, 0.79, 7.4, null], "900 K": [0.077, 0.76, 7.3, null]}}, "undoped_seebeck_coefficient_microvolt_per_K": {"900 K": -843}, "undoped_seebeck_coefficient_with_scattering_by_density_of_states_microvolt_per_K": {"900 K": -879}, "undoped_seebeck_coefficient_by_axis_microvolt_per_K": {"a": {"900 K": -800}, "c": {"900 K": -912}}, "undoped_conductivity_over_relaxation_time_1e18_per_ohm_m_s": {"900 K": 0.0005}, "undoped_conductivity_over_relaxation_time_by_axis_1e18_per_ohm_m_s": {"a": {"900 K": 0.00046}, "c": {"900 K": 0.00058}}, "undoped_carriers_of_each_sign_per_cm3": {"900 K": 7500000000000000.0}, "fermi_level_above_the_conduction_band_bottom_eV": {"300 K": [-0.04, 0.03, 0.19, null], "600 K": [-0.15, -0.02, 0.18, null], "900 K": [-0.27, -0.09, 0.15, null]}, "conductivity_mass_in_electron_masses": {"300 K": [0.39, 0.4, 0.45, null], "600 K": [0.42, 0.42, 0.46, null], "900 K": [0.44, 0.44, 0.48, null]}, "seebeck_mass_in_electron_masses": {"300 K": [0.38, 0.38, 0.4, null], "600 K": [0.39, 0.39, 0.42, null], "900 K": [0.4, 0.4, 0.42, null]}, "highest_power_factor_over_relaxation_time_1e10_W_per_m_K2_s": {"300 K": 2.5, "600 K": 7.0, "900 K": 13}, "doping_at_that_power_factor_per_cm3": {"300 K": 2e+19, "600 K": 7e+19, "900 K": 1e+20}, "seebeck_coefficient_at_that_power_factor_microvolt_per_K": {"300 K": -134, "600 K": -125, "900 K": -135}, "gap_of_these_bands_eV": 1.63}, "ground_state": {"method": "r²SCAN", "program": "dft", "energy_above_hull_meV_per_atom": 0, "magnetic_order": "none"}, "notes_on_the_results": {"notes": ["The bands are r²SCAN's, corrected by a fit to HSE06's own levels at 48 k-points. Near the edges the fit misses a point that is left out of it by about 8 meV, on average.", "The bands have a gap of 1.63 eV, against a gap of 1.07 eV in r²SCAN with spin–orbit coupling.", "Within 0.3 eV of their bottom, the conduction bands have minima at Γ (one valley). Near the valence band's top the fit misses one of HSE06's own levels by 30 meV.", "The undoped values hang on the gap, and the coefficient above all on the assumption that electrons and holes have the same relaxation time. At 900 K they hold only for a perfect crystal, since a real one's defects can outnumber so few carriers. At 900 K the coefficient can be tens of μV/K off, since the sums count no state over 18 kT from the Fermi level. At 300 and 600 K the gap is too wide for the sums to give them.", "A null Seebeck coefficient at one doping is where the Fermi level would lie over 0.5 eV beyond the gap, which wasn't calculated.", "The remaining notes are on the crystal's structure and ground state.", "At its size, the gap in r²SCAN is typically 20 to 40% too narrow, by our tests, and can be under half the real one."], "on_the_method": {"known_error": "In our only tests with gaps over 1 eV in r²SCAN, on three oxides and TiCoSb, whose gaps reach 2.2 eV, it fell short of all 14 measured coefficients, typically by a third."}}, "run_times": {"this_property": ["r²SCAN+SOC single point with band energies, 5 runs (24 atoms, 32 k-points): from 21 s (bands at 6 k-points) to 65 s (bands at 53 k-points) on 16 vCPUs (AMD EPYC), summing to 2.6 min.", "Gaussian-process model of a hybrid's correction to the bands, 4 runs: 1 to 2 s each on 4 vCPUs (AMD EPYC), summing to 7 s.", "HSE06+SOC single point with band energies, 7 runs (24 atoms, 18 k-points, bands at 6 k-points, light settings): 97 s to 2.8 min each on 32 vCPUs (AMD EPYC), summing to 15 min.", "BoltzTraP2, band interpolation and Boltzmann transport (24 atoms, 22 bands, 51 irreducible k-points): 4 s on 4 vCPUs (AMD EPYC).", "BoltzTraP2, band interpolation and search for valleys (24 atoms, 22 bands, 51 irreducible k-points): 2 s on 4 vCPUs (AMD EPYC).", "Together these used 8.5 vCPU-hours."]}}